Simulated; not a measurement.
{"film": "amorphous In–Zn oxide (In:Zn = 2:1)", "defect": "one added H", "method": "Plane-wave PAW DFT in VASP 6.6.1, with the potentials In_d, Ga_d_GW, Zn, O and H, at 450 eV, in a periodic amorphous cell of about 72 metal atoms, made self-consistent at the one k-point (¼, ¼, ¼). Each run begins with a rough one in PBEsol, which in a charged cell gives a BRMIX warning, as it starts from neutral atoms. Every run is a single point at a structure that r²SCAN relaxed in our DFT code, in a cell that a learned potential had quenched. A defect's structure is a minimum from a search about one site. It needn't be the lowest there, nor its charge the stable one. The cell has one defect for about 100 O, and a uniform background cancels any charge. Its O are matched to the perfect film's by the least movement, which also names any vacant site, and a distance from the defect is from the nearest of that site and its H. The O K edge is the absorption of X-rays by one O's 1s electron, in the dipole approximation, as the mean of three polarisations. The cell is made self-consistent, without spin, with a whole 1s electron or half of one taken from that O and from the cell, in the meta-GGA r²SCAN or LAK. With that density held, the empty levels are found at four special k-points. A line's energy is its level, plus the cost in total energy of the whole hole in the same functional, plus one constant for each method, which puts crystalline ZnO's highest peak at 537.6 eV, the median of seven published spectra, which span 1.1 eV. Lines are Gaussians, 1 eV wide at half height, and there are no vibrations or excitations of a second electron. Everything is for 528 to 548 eV. The edge is where the cross-section first reaches 0.25 Mb, the mean energy is weighted by it, and a peak is a maximum that stands out by 3% of the highest. An initial-state shift is the depth of r²SCAN's 1s level with no hole, less the mean in the perfect cell. For that, the levels of the half of the atoms that lie furthest from the defect are aligned with the perfect cell's. The O is the hydroxyl's, or at a vacancy the one within 4 Å whose level the vacancy changes most, up or down. It's compared with the O at the same site of the perfect film. A film's spectrum would be the mean over all its O. The initial-state shifts aren't corrected for the charged defect's periodic images or background. In, Ga and Zn count as bonded to O within 2.65, 2.35 and 2.5 Å, and to H within 2.45, 2.2 and 2.25, and H to O within 1.3.", "film's_making": "The film is modelled by 8 cubic, periodic and stoichiometric cells of 168 atoms, with no surface and no hydrogen of their own. A learned potential cooled each from a melt, at 30 K/ps from 1,900 to 700 K, at no pressure. Most compositions were cooled more slowly, but those like this one then tend to crystallise. r²SCAN relaxed the cells to zero pressure, though a cube keeps a shear stress of about 1 GPa, and aged them: it put a vacancy (neutral, and +2) or a proton at each O, or a hydride beside each metal atom, relaxed, undid that and relaxed again, and kept any form that was over 0.04 eV lower with no O–O or metal–metal bond. A wider search can still find lower ones. A sputtered or ALD film isn't made so, and its structure may differ.", "known_errors": "At three sites in r²SCAN with a whole hole, a 3×3×3 mesh in place of the four k-points changed the cross-section by 1% on average, and moved the edge and peaks by at most 0.1 eV, though a faint peak can come or go. No larger cell was tried, and no second code has repeated a spectrum.", "lab_check": "Six measured peaks of crystalline β-Ga₂O₃, In₂O₃ and Mg(OH)₂ were compared with our nearest ones. On the scale that we had fixed beforehand, from the highest peaks of ZnO and MgO, r²SCAN's with a whole hole were 1.0 eV off on average, or 30% of the peaks' spacing, which misses our bar of 15%. That matched different peaks of MgO, so after seeing the spectra we set the scale here on ZnO alone. On it the miss is 0.5 eV (15%) with a whole hole in either functional, which is no fresh test. Half a hole does as well on the oxides, but gives no separate first peak in the hydroxide. The heights weren't checked, and we found no measured spectrum of a film like these or of a defect.", "series": "O K edges: added H atoms in amorphous In–Zn oxide (In:Zn = 2:1)", "cell": {"name": "cell 4, site 144", "atoms_with_no_defect": "In48 Zn24 O96", "side_Å": 13.02, "film's_density_g/cm³": 6.48}, "charge": "+1", "hydrogen_is": "a hydroxyl", "atoms_within_4_Å_of_the_defect_or_described_below,_by_their_numbers_in_this_cell,_xyz_in_Å": "H 168: 0.00 0.00 0.00; O 166: -0.44 0.74 -0.55; O 113: 0.76 -1.24 0.63; In 40: 1.54 -1.50 -1.35; In 6: -2.21 1.20 0.53; Zn 71: 0.36 -0.83 2.58; In 21: 1.20 2.09 -1.39; O 92: -1.70 0.08 2.24; Zn 69: -1.11 0.20 -2.63; O 107: 2.61 0.37 -1.39; In 46: -0.62 -2.89 0.72; O 144: 0.09 -1.29 -2.84; O 102: 1.83 2.69 0.55; O 80: -2.64 -2.35 0.45; O 154: -0.46 1.99 -2.93; O 91: 0.42 -3.40 -1.04; O 101: 1.31 0.70 3.43; O 150: -0.92 -2.39 2.80; O 81: -2.66 2.75 -0.95; In 35: 1.46 2.62 2.60", "O": "atom 166", "is": "a hydroxyl's O", "neighbours_(and_how_many_O_each_metal_has)": "In at 2.13 Å (5 O), Zn at 2.25 Å (4 O), In at 2.28 Å (6 O); H at 1.018 Å", "from_the_defect_Å": 1.02, "in_the_perfect_film": "Zn at 2.04 Å (4 O), In at 2.11 Å (5 O), In at 2.18 Å (6 O)", "moved_from_there_Å": 0.29, "initial-state_shift_in_r²SCAN_eV": 0.87, "of_which_the_change_from_the_perfect_film_eV": 1.03, "absorption_in_the_perfect_film": {"cross-section_in_Mb_at_every_0.5_eV_from_528_eV": {"r²SCAN, whole hole": "0.00 0.00 0.00 0.01 0.04 0.11 0.26 0.49 0.72 0.88 0.97 0.90 0.73 0.61 0.55 0.54 0.60 0.64 0.62 0.60 0.59 0.66 0.68 0.62 0.50 0.39 0.35 0.38 0.41 0.39 0.38 0.39 0.41 0.39 0.36 0.34 0.36 0.39 0.38 0.38 0.38", "r²SCAN, half a hole": "0.00 0.00 0.01 0.03 0.08 0.17 0.33 0.52 0.72 0.92 1.05 1.00 0.89 0.77 0.65 0.69 0.77 0.75 0.71 0.69 0.76 0.83 0.84 0.75 0.60 0.48 0.45 0.49 0.49 0.47 0.47 0.50 0.48 0.44 0.40 0.41 0.42 0.42 0.42 0.41 0.42", "LAK, whole hole": "0.00 0.00 0.00 0.01 0.05 0.13 0.29 0.51 0.72 0.87 0.95 0.87 0.70 0.58 0.54 0.54 0.59 0.63 0.60 0.56 0.56 0.63 0.65 0.58 0.47 0.38 0.34 0.37 0.40 0.39 0.38 0.39 0.40 0.37 0.35 0.34 0.36 0.39 0.38 0.38 0.38"}, "peaks_in_eV_(and_Mb)": {"r²SCAN, whole hole": "533.1 (0.97), 536.5 (0.64), 538.8 (0.69), 542.0 (0.41), 544.0 (0.41)", "r²SCAN, half a hole": "533.1 (1.05), 536.1 (0.77), 538.8 (0.84), 543.5 (0.50)", "LAK, whole hole": "533.0 (0.95), 536.4 (0.63), 538.8 (0.65), 542.1 (0.40)"}, "edge_eV": {"r²SCAN, whole hole": 530.98, "r²SCAN, half a hole": 530.78, "LAK, whole hole": 530.9}, "mean_energy_eV": {"r²SCAN, whole hole": 538.21, "r²SCAN, half a hole": 538.23, "LAK, whole hole": 538.17}}, "absorption_with_the_defect": {"cross-section_in_Mb_at_every_0.5_eV_from_528_eV": {"r²SCAN, whole hole": "0.00 0.00 0.00 0.00 0.00 0.00 0.00 0.02 0.05 0.14 0.31 0.51 0.68 0.81 0.83 0.71 0.65 0.66 0.65 0.70 0.79 0.87 1.07 1.30 1.27 1.07 0.77 0.54 0.46 0.42 0.38 0.38 0.37 0.34 0.34 0.36 0.38 0.37 0.38 0.42 0.43", "r²SCAN, half a hole": "0.00 0.00 0.00 0.00 0.00 0.00 0.01 0.04 0.09 0.19 0.31 0.47 0.67 0.83 0.84 0.79 0.72 0.61 0.61 0.67 0.67 0.68 0.77 0.90 1.06 1.29 1.32 1.12 0.92 0.73 0.64 0.58 0.48 0.43 0.44 0.46 0.44 0.43 0.48 0.52 0.49", "LAK, whole hole": "0.00 0.00 0.00 0.00 0.00 0.00 0.00 0.02 0.06 0.14 0.30 0.49 0.66 0.81 0.85 0.72 0.64 0.67 0.68 0.70 0.78 0.84 1.02 1.27 1.23 1.02 0.75 0.53 0.45 0.42 0.38 0.37 0.37 0.35 0.34 0.35 0.36 0.36 0.38 0.41 0.43"}, "peaks_in_eV_(and_Mb)": {"r²SCAN, whole hole": "534.8 (0.84), 539.6 (1.32)", "r²SCAN, half a hole": "534.8 (0.85), 540.8 (1.34)", "LAK, whole hole": "534.8 (0.86), 539.7 (1.30)"}, "edge_eV": {"r²SCAN, whole hole": 532.84, "r²SCAN, half a hole": 532.76, "LAK, whole hole": 532.87}, "mean_energy_eV": {"r²SCAN, whole hole": 539.45, "r²SCAN, half a hole": 539.92, "LAK, whole hole": 539.43}}, "change_from_the_perfect_film_eV": {"edge": {"r²SCAN, whole hole": 1.86, "r²SCAN, half a hole": 1.98, "LAK, whole hole": 1.97}, "mean energy": {"r²SCAN, whole hole": 1.24, "r²SCAN, half a hole": 1.7, "LAK, whole hole": 1.26}}, "run_times": ["r²SCAN ground state, with core levels and field gradients, in VASP, 2 runs (168 to 169 atoms): 342 to 707 s each on 16 vCPUs (AMD EPYC).", "r²SCAN single point with a core hole, and its absorption at that density, in VASP, 2 runs (168 to 169 atoms): 1,954 to 2,483 s each on 16 vCPUs (AMD EPYC, Intel Xeon).", "r²SCAN single point with half a core hole, and its absorption at that density, in VASP, 2 runs (168 to 169 atoms): 2,064 to 4,479 s each on 16 vCPUs (Intel Xeon).", "LAK single point with a core hole, and its absorption at that density, in VASP, 2 runs (168 to 169 atoms): 1,747 to 3,451 s each on 16 vCPUs (AMD EPYC, Intel Xeon).", "LAK ground state, with core levels and field gradients, in VASP, 2 runs (168 to 169 atoms): 662 to 789 s each on 16 vCPUs (AMD EPYC, Intel Xeon)."]}